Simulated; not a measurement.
{"formula": "TiCoSb", "space_group": "F-43m", "property": "surface energy and band edges", "of": {"face": "(1 0 0)", "termination": "half a plane of Co, with TiSb at 1.46 Å beneath it as cut"}, "method": {"name": "r²SCAN on a slab, with HSE06 for the band edges that are marked so", "program": "dft", "known_error": "In our tests on ten faces, ionisation energies were on average 0.4 eV off in HSE06 and 0.8 in r²SCAN, and up to 1.1 and 1.7 too low (MgO), and seven faces' affinities 0.3 and 0.4 eV off on average, and up to 0.9 and 1.2; the surface energy is untested."}, "notes": ["The slab has no spin, so any moment that Co would take up at the face is left out.", "The band edges given are the crystal's own.", "The surface stress is rough: in our test on one face of a metal, it went from 0.8 to 1.9 N/m with the mesh and the thickness.", "The cut leaves half of one plane on each side, and a face that ends in a whole plane can have very different values.", "The cut breaks 11.7 Co–Sb (2.53 Å), 11.7 Ti–Co (2.53 Å) and 11.7 Ti–Sb (2.93 Å) bonds per nm², for the two new faces together.", "The slab is bare and stoichiometric. A learned potential (PET-OMat) chose its cut and starting positions, from which r²SCAN relaxed it, with its middle held. A reconstruction may have been missed.", "The values leave out spin–orbit coupling.", "The remaining notes are on the crystal's structure and ground state.", "The gap in r²SCAN is typically 20 to 30% too narrow, by our tests."], "caution": "Some of these results are doubtful; see the notes after them.", "values": {"surface_energy_J_per_m2": 2.14, "ionisation_energy_eV": 4.36, "electron_affinity_eV": 3.16, "ionisation_energy_hse06_eV": 4.37, "electron_affinity_hse06_eV": 2.97, "work_function_eV": 3.61, "gap_at_face_eV": 0.0, "tensile_surface_stress_averaged_over_directions_N_per_m": 0.9, "outer_atoms_move_out_from_slab_middle_A": {"Co": -0.34}}, "structure": {"cell": {"a": 5.853}, "sites": [["Ti", "4a", 0, 0, 0], ["Co", "4c", 0.25, 0.25, 0.25], ["Sb", "4b", 0.5, 0.5, 0.5]], "relaxed_in": "r²SCAN", "starting_structure": "a calculated one from the Materials Project", "slab": {"atoms": 42, "thickness_A": 20.5, "surface_cell": {"a": 5.85, "b": 5.85, "gamma": 90.0}}}, "ground_state": {"method": "r²SCAN", "program": "dft", "energy_above_hull_meV_per_atom": 0, "magnetic_order": "none"}, "notes_on_the_results": {"notes": ["The face has states of its own at the Fermi level. Moments or a larger reconstruction could open a gap and lower the energy.", "HSE06 was run on a mesh that is coarse for a slab with no gap, so its band edges are less sure.", "Another cut of this face gives 2.25 J/m², as the mean of its two sides."]}, "run_times": {"this_property": ["The learned potential PET-OMat, first guess at the structure, which DFT may not use (3 atoms): 7 s on 4 vCPUs (AMD EPYC).", "The learned potential PET-OMat, screening and relaxations of candidate slabs, 3 runs (at most 128 atoms): from 13 s (1 face) to 81 s (7 faces) on 16 vCPUs (AMD EPYC), summing to 2.0 min.", "r²SCAN relaxation in a fixed cell, 5 runs (cell with vacuum): from 19 s (15 atoms, 16 k-points, 4 steps) to 91 s (24 atoms, 12 k-points, 5 steps) on 4 vCPUs, summing to 4.1 min.", "r²SCAN relaxation in a fixed cell, 6 runs (cell with vacuum): from 14 s (15 atoms, 81 k-points, 4 steps) to 45 s (42 atoms, 49 k-points, 2 steps) on 16 vCPUs (AMD EPYC), summing to 2.9 min.", "r²SCAN single point, 15 runs: from 6 s (3 atoms, 225 k-points) to 4.1 min (30 atoms, 100 k-points, cell with vacuum) on 4 vCPUs, summing to 11 min.", "r²SCAN single point, 7 runs (cell with vacuum): from 22 s (15 atoms, 196 k-points) to 90 s (42 atoms, 100 k-points) on 16 vCPUs (AMD EPYC), summing to 5.0 min.", "r²SCAN single point with band energies (33 atoms, 35 k-points, bands at 33 k-points, cell with vacuum): 62 s on 16 vCPUs (AMD EPYC).", "r²SCAN single point with band energies, 2 runs (3 atoms, bands at 1 k-point): 5 s (7×7×7 k-mesh) and 5 s (5×5×5 k-mesh) on 4 vCPUs (AMD EPYC).", "HSE06 single point with band energies (3 atoms, 7×7×7 k-mesh, bands at 5 k-points): 14 s on 16 vCPUs (AMD EPYC).", "HSE06 single point, 4 runs (cell with vacuum): from 2.6 min (15 atoms, 25 k-points) to 57 min (30 atoms, 16 k-points) on 16 vCPUs (AMD EPYC), summing to 78 min.", "Together these used 25 vCPU-hours.", "These runs were for 4 cuts of its faces together."]}}